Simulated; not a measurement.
{"material": "amorphous SiO₂/largely crystalline HfO₂ with an oxide layer of 75% Ga and 25% Nd", "family": "dipole layers between amorphous silica and largely crystalline hafnia", "design": {"dopant": "Ga", "codopant": "Nd", "share": 25}, "added_cations_1e14_per_cm2": {"Ga": 5.44, "Nd": 1.81}, "method": "Learned potentials made this structure. NEP89 quenched the two films, and PET-MAD relaxed them, and then, with every mass set to 25 u, melted the middle of the stack at 5000 K, held it at 3200 K for 4.5 ps, cooled it to 1400 K in 9 ps and then to 100 K, and relaxed it. r²SCAN in our DFT code at 500 eV (PAW, Γ point, dipole correction) then relaxed it for up to 12 steps, towards 0.12 eV/Å. Atoms tagged 0 stayed where the potentials put them, and those tagged 2 moved as one body. The undoped stacks' and crystalline oxides' values were calculated beforehand in our DFT code, with the same PAW files. A threshold shift is the vacuum step of a blank, which is the same stack with a layer of HfO₂, less this stack's. The learned potential is poor for open 4f shells, so it melted La in place of Nd, and only the DFT relaxation tells the two apart. There Nd is trivalent, with its 4f electrons held in the core, so their levels are left out of the gap.", "check_against_measurements": "This method missed its check: for six elements, differences between mean shifts were 0.32 V off, where 0.25 was allowed and predicting no change gives 0.44. That supports a large change's direction, and not its size. The other quantities are unchecked. No measured shift was compared for Ga. No measured shift was compared for Nd.", "limits": "There is no silicon channel, gate metal or fixed charge, and the layer was put at the interface by hand. The potentials have no explicit long-range electrostatics. PET-MAD's energies favour large dipoles more than r²SCAN's do, so it probably exaggerates differences between layers. The slab's free faces can set its gap. The melt's height is fixed by an assumed volume for each oxide, which the added thickness mostly repeats.", "note": "This is one small glass. Its step scatters from glass to glass by 0.6 to 1.2 V, depending on the layer, so only the mean of many is a prediction. A state's shares are as our DFT code divides it among the atoms, and another division would give other shares.", "caution": "Some of these results are doubtful; see the notes after them.", "zero_of_the_shifts": "The blank only adds HfO₂ to HfO₂, which should shift nothing, yet its vacuum step lies 0.26 ± 0.05 V from that of the stack with no layer, for an unknown cause. So the zero of these shifts is unsure by about that much, and those from the blank were mostly more negative than the measured ones. This layer's mean shift is negative from the blank and positive from the stack with no layer, so the calculation doesn't show which way it moves a threshold.", "threshold_shift_of_all_cells_V": {"mean": -0.177, "standard_error": 0.075, "cells": 128, "mean_from_the_stack_with_no_layer": 0.088}, "r2SCAN": {"vacuum_step_hafnia_less_silica_eV": -0.507, "slab_gap_eV": 3.736, "highest_filled_state_shares": {"O": 0.95, "Si": 0.0, "Hf": 0.05, "Ga": 0.0, "Nd": 0.0}, "lowest_empty_state_shares": {"O": 0.58, "Si": 0.05, "Hf": 0.13, "Ga": 0.21, "Nd": 0.02}, "threshold_shift_V": -0.783, "largest_force_left_eV_per_angstrom": 0.045, "dopants": {"Ga": {"effective_coordination_number": 3.94, "oxygen_bond_angstrom": 1.847, "share_of_its_oxygens_on_Si": 0.43, "share_of_its_oxygens_on_Hf": 0.62}, "Nd": {"effective_coordination_number": 5.35, "oxygen_bond_angstrom": 2.364, "share_of_its_oxygens_on_Si": 0.36, "share_of_its_oxygens_on_Hf": 0.64}}, "Si_O_Si_bridges": 41, "oxygens_on_one_Si": 14, "O_O_bonds": 0}, "structure_from_the_learned_potentials": {"cell_angstrom": [10.5, 10.5, 29.0], "elements": "O Si O Si O O O Si Si Si Si O O O O O O O Si O O O O O O O O Si Si O O O Si Si Si Si O O O O O Si O Si Si O O Si O O O Si Si Si O O Si O O O O O O O O O O Si Si O O Si O O O Hf Hf O O O O Hf Hf O O Hf O O O Hf Hf O Hf O O O O O O Hf Hf Hf O Hf Hf O O O O O O O O O Hf Hf Hf O O O O Hf Hf O O O Hf O O Hf O Hf Hf O Hf O O O O Hf O O O O O Ga Nd Nd Ga O O Ga O O O O Ga O O Ga O O Ga O", "tags": "00011100100010000111001100100010110000110000111000011111110011111011111012211122112222122111112111222211121111111112222122222211112121212212222211111111111111111111", "positions_angstrom": [[5.39, 8.342, 5.931], [2.246, 3.444, 6.015], [2.34, 6.485, 7.999], [0.65, 0.163, 14.039], [9.055, 5.191, 10.792], [3.636, 5.937, 11.47], [1.194, 2.421, 5.298], [0.856, 8.887, 6.514], [7.654, 4.588, 10.17], [4.861, 2.137, 6.63], [2.404, 6.354, 6.37], [0.125, 1.775, 7.623], [8.636, 7.262, 13.976], [1.341, 10.381, 6.076], [5.27, 7.155, 8.247], [6.27, 3.005, 6.642], [5.158, 4.375, 8.49], [3.197, 3.492, 12.568], [0.091, 1.176, 11.101], [2.494, 7.978, 10.232], [3.773, 2.955, 5.723], [7.704, 4.504, 8.525], [8.566, 9.008, 15.991], [8.918, 4.573, 13.683], [3.962, 6.274, 6.001], [1.108, 8.76, 8.111], [9.538, 0.018, 10.559], [6.443, 4.4, 7.494], [5.823, 9.786, 6.545], [7.312, 9.922, 5.956], [2.225, 1.372, 17.082], [1.628, 7.661, 5.775], [2.8, 4.529, 11.421], [6.521, 1.845, 11.025], [0.986, 2.712, 8.603], [5.941, 8.342, 9.102], [6.418, 5.698, 6.502], [5.719, 9.681, 8.174], [0.819, 0.587, 12.444], [10.275, 1.018, 15.152], [4.353, 1.982, 8.181], [0.433, 1.247, 6.119], [5.031, 0.62, 6.071], [8.786, 10.09, 6.509], [8.861, 8.822, 14.442], [5.092, 8.156, 10.505], [3.651, 8.254, 12.672], [1.553, 7.498, 9.013], [9.752, 8.802, 6.246], [9.444, 0.815, 5.657], [1.853, 4.984, 5.68], [0.768, 5.192, 16.948], [0.072, 5.147, 10.262], [3.729, 7.584, 11.221], [10.402, 9.223, 14.017], [7.078, 0.677, 10.079], [6.615, 0.323, 13.842], [5.1, 2.435, 10.549], [0.121, 3.906, 9.25], [8.699, 10.322, 8.124], [7.493, 8.625, 9.658], [6.543, 5.548, 10.798], [6.32, 1.228, 12.519], [0.353, 6.606, 9.634], [1.146, 1.673, 9.922], [2.088, 3.343, 7.614], [1.144, 4.842, 11.503], [8.229, 10.128, 9.638], [4.399, 3.172, 9.292], [9.871, 2.49, 11.718], [7.775, 9.728, 13.555], [5.295, 6.881, 6.645], [3.818, 9.677, 18.002], [7.85, 0.597, 23.698], [7.522, 9.347, 21.885], [7.818, 4.394, 18.265], [3.65, 0.285, 16.262], [3.746, 7.562, 19.466], [10.291, 0.602, 23.647], [4.993, 9.353, 21.689], [10.433, 2.22, 17.975], [2.111, 2.58, 18.88], [1.159, 4.097, 22.174], [2.599, 4.096, 23.7], [5.04, 7.602, 23.647], [8.996, 5.847, 23.274], [1.043, 3.121, 14.361], [7.85, 4.097, 23.702], [2.272, 2.347, 21.886], [9.506, 2.064, 19.68], [5.81, 5.857, 16.205], [3.744, 3.969, 19.107], [5.724, 2.742, 15.647], [6.482, 9.039, 18.071], [2.6, 0.596, 23.7], [1.072, 4.032, 20.001], [7.093, 1.418, 14.98], [0.863, 0.798, 20.013], [7.522, 2.348, 21.887], [3.744, 5.846, 23.275], [3.745, 9.345, 23.274], [6.409, 4.098, 22.175], [1.464, 6.215, 18.002], [10.486, 5.814, 19.609], [0.061, 9.331, 19.498], [2.272, 9.347, 21.885], [3.585, 1.44, 19.458], [6.189, 7.647, 20.15], [9.827, 5.02, 17.744], [8.952, 4.229, 19.892], [5.262, 10.137, 14.499], [6.206, 4.169, 19.948], [6.081, 0.584, 20.001], [1.126, 9.041, 17.896], [5.308, 2.363, 19.248], [1.159, 0.597, 22.174], [8.996, 2.348, 23.275], [10.291, 4.102, 23.644], [10.245, 2.354, 21.69], [9.195, 7.554, 19.168], [7.85, 7.597, 23.699], [1.16, 7.597, 22.172], [8.995, 9.347, 23.274], [2.6, 7.596, 23.698], [10.244, 9.356, 21.688], [10.243, 5.856, 21.689], [5.049, 9.338, 19.551], [0.969, 7.561, 20.154], [8.962, 0.097, 19.25], [4.764, 5.731, 19.375], [2.272, 5.846, 21.885], [2.756, 7.903, 17.681], [6.409, 7.597, 22.174], [5.708, 4.493, 14.661], [6.409, 0.596, 22.173], [3.279, 8.726, 15.766], [7.522, 5.846, 21.888], [10.291, 7.602, 23.645], [4.192, 6.268, 17.312], [3.745, 2.346, 23.276], [4.994, 2.353, 21.691], [5.04, 4.101, 23.647], [5.041, 0.599, 23.646], [4.993, 5.856, 21.69], [7.488, 3.136, 10.905], [9.212, 5.831, 15.037], [7.787, 0.246, 17.22], [6.859, 5.844, 12.959], [7.463, 7.691, 18.814], [5.904, 3.895, 17.269], [6.603, 6.116, 18.248], [2.639, 2.34, 13.84], [3.067, 3.838, 9.959], [3.982, 2.134, 15.059], [0.449, 5.824, 15.508], [5.302, 1.32, 17.185], [4.382, 8.454, 14.304], [7.706, 2.386, 18.481], [7.843, 5.444, 16.194], [0.749, 2.193, 16.232], [2.232, 0.477, 14.451], [1.603, 3.806, 16.953], [10.243, 3.506, 13.133], [5.641, 7.167, 14.676]]}, "structure_after_r2SCAN": {"cell_angstrom": [10.5, 10.5, 29.0], "elements": "O Si O Si O O O Si Si Si Si O O O O O O O Si O O O O O O O O Si Si O O O Si Si Si Si O O O O O Si O Si Si O O Si O O O Si Si Si O O Si O O O O O O O O O O Si Si O O Si O O O Hf Hf O O O O Hf Hf O O Hf O O O Hf Hf O Hf O O O O O O Hf Hf Hf O Hf Hf O O O O O O O O O Hf Hf Hf O O O O Hf Hf O O O Hf O O Hf O Hf Hf O Hf O O O O Hf O O O O O Ga Nd Nd Ga O O Ga O O O O Ga O O Ga O O Ga O", "tags": "00011100100010000111001100100010110000110000111000011111110011111011111012211122112222122111112111222211121111111112222122222211112121212212222211111111111111111111", "positions_angstrom": [[5.39, 8.342, 5.931], [2.246, 3.444, 6.015], [2.34, 6.485, 7.999], [0.91, 0.261, 13.955], [9.054, 5.242, 10.771], [3.572, 6.054, 11.35], [1.194, 2.421, 5.298], [0.856, 8.887, 6.514], [7.642, 4.644, 10.148], [4.861, 2.137, 6.63], [2.404, 6.354, 6.37], [0.125, 1.775, 7.623], [8.929, 7.431, 13.795], [1.341, 10.381, 6.076], [5.27, 7.155, 8.247], [6.27, 3.005, 6.642], [5.158, 4.375, 8.49], [3.368, 3.641, 12.47], [0.132, 1.172, 11.068], [2.469, 8.076, 10.2], [3.773, 2.955, 5.723], [7.704, 4.504, 8.525], [8.786, 9.159, 15.869], [9.203, 4.711, 13.526], [3.962, 6.274, 6.001], [1.108, 8.76, 8.111], [9.556, 0.022, 10.546], [6.443, 4.4, 7.494], [5.823, 9.786, 6.545], [7.312, 9.922, 5.956], [2.586, 1.677, 16.807], [1.628, 7.661, 5.775], [2.844, 4.619, 11.348], [6.573, 1.897, 10.945], [0.986, 2.712, 8.603], [5.941, 8.342, 9.102], [6.418, 5.698, 6.502], [5.719, 9.681, 8.174], [0.966, 0.61, 12.34], [10.566, 1.131, 15.068], [4.353, 1.982, 8.181], [0.433, 1.247, 6.119], [5.031, 0.62, 6.071], [8.786, 10.09, 6.509], [9.142, 8.964, 14.335], [5.077, 8.233, 10.477], [3.669, 8.369, 12.627], [1.553, 7.498, 9.013], [9.752, 8.802, 6.246], [9.444, 0.815, 5.657], [1.853, 4.984, 5.68], [1.178, 5.471, 16.583], [0.069, 5.15, 10.249], [3.709, 7.69, 11.186], [10.712, 9.303, 13.989], [7.098, 0.725, 9.989], [6.919, 0.447, 13.722], [5.122, 2.455, 10.525], [0.121, 3.906, 9.25], [8.699, 10.322, 8.124], [7.497, 8.637, 9.663], [6.562, 5.631, 10.76], [6.459, 1.297, 12.43], [0.367, 6.604, 9.637], [1.184, 1.678, 9.889], [2.088, 3.343, 7.614], [1.15, 4.814, 11.488], [8.24, 10.138, 9.637], [4.396, 3.177, 9.283], [9.908, 2.474, 11.695], [8.108, 9.896, 13.405], [5.295, 6.881, 6.645], [4.112, 10.012, 17.801], [8.312, 0.99, 23.318], [7.984, 9.74, 21.504], [8.19, 4.724, 17.916], [3.993, 0.508, 16.056], [4.189, 7.903, 19.212], [10.752, 0.995, 23.267], [5.455, 9.747, 21.308], [10.805, 2.642, 17.674], [2.518, 2.953, 18.57], [1.621, 4.49, 21.793], [3.061, 4.489, 23.32], [5.502, 7.995, 23.266], [9.457, 6.24, 22.893], [1.288, 3.223, 14.181], [8.312, 4.49, 23.322], [2.734, 2.74, 21.506], [9.886, 2.431, 19.35], [6.078, 6.075, 15.934], [4.158, 4.342, 18.857], [6.055, 2.958, 15.376], [6.801, 9.398, 17.691], [3.062, 0.989, 23.319], [1.491, 4.438, 19.641], [7.445, 1.6, 14.774], [1.272, 1.186, 19.64], [7.984, 2.742, 21.506], [4.206, 6.24, 22.894], [4.207, 9.739, 22.893], [6.871, 4.492, 21.795], [1.806, 6.549, 17.623], [10.866, 6.19, 19.22], [0.446, 9.702, 19.117], [2.734, 9.74, 21.505], [4.001, 1.806, 19.115], [6.67, 8.042, 19.775], [10.207, 5.35, 17.338], [9.366, 4.605, 19.516], [5.586, 10.26, 14.388], [6.66, 4.551, 19.592], [6.534, 0.96, 19.632], [1.476, 9.422, 17.513], [5.702, 2.74, 18.924], [1.62, 0.99, 21.794], [9.458, 2.741, 22.895], [10.752, 4.496, 23.264], [10.706, 2.747, 21.309], [9.584, 7.907, 18.783], [8.312, 7.99, 23.319], [1.621, 7.99, 21.791], [9.457, 9.74, 22.894], [3.061, 7.989, 23.318], [10.705, 9.75, 21.308], [10.705, 6.249, 21.308], [5.469, 9.711, 19.22], [1.418, 7.944, 19.743], [9.36, 0.468, 18.884], [5.182, 6.097, 19.095], [2.734, 6.239, 21.505], [3.086, 8.208, 17.495], [6.871, 7.99, 21.794], [6.017, 4.688, 14.367], [6.87, 0.99, 21.793], [3.602, 8.943, 15.599], [7.984, 6.24, 21.507], [10.752, 7.995, 23.264], [4.515, 6.578, 17.041], [4.206, 2.739, 22.895], [5.456, 2.746, 21.311], [5.502, 4.494, 23.266], [5.502, 0.992, 23.266], [5.455, 6.249, 21.31], [7.528, 3.184, 10.84], [9.582, 6.005, 14.82], [8.096, 0.585, 16.959], [7.233, 5.983, 12.856], [7.858, 8.056, 18.341], [6.185, 4.164, 16.978], [6.957, 6.47, 17.875], [2.898, 2.427, 13.689], [3.062, 3.872, 9.909], [4.34, 2.296, 14.784], [0.856, 6.034, 15.111], [5.703, 1.564, 16.91], [4.638, 8.618, 14.123], [8.108, 2.737, 18.088], [8.137, 5.63, 15.882], [1.075, 2.431, 15.994], [2.515, 0.613, 14.259], [2.043, 4.115, 16.644], [10.482, 3.607, 12.954], [5.942, 7.348, 14.365]]}, "notes_on_the_results": {"known_limit": "Where our DFT code holds a lanthanide's 4f shell in the core, it uses pslibrary's PAW files with an added f projector. That projector was set by agreement with VASP, so a repeat in VASP isn't wholly independent. "}, "run_times": ["melt and quench of 2 cells with the learned potential PET-MAD, 64 runs (164 atoms): 2,640 to 5,559 s each on 4 vCPUs (AMD EPYC, Intel Xeon).", "r²SCAN relaxation in our DFT code, 128 runs (164 atoms): 117 to 1,167 s each on 16 vCPUs (AMD EPYC, Intel Xeon).", "HSE06 single point in our DFT code, 4 runs (164 atoms): 481 to 775 s each on 16 vCPUs (AMD EPYC, Intel Xeon)."]}